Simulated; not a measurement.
{"property": "capture of carriers at a defect's level", "host": "hafnon, HfSiO₄", "formula": "HfSiO4", "space_group": "I4_1/amd", "defect": "Si on a site of Hf", "symbol": "Si_Hf", "level": "(+2/+1)", "series": ["Capture at the levels of Si_Hf in hafnon, HfSiO₄", "Capture at the (+2/+1) level of Si_Hf in hafnon, HfSiO₄, alone and with a neighbouring defect", "Capture at the (+2/+1) level of defects on a site of Hf in hafnon, HfSiO₄", "Capture at the (+2/+1) level of Si on a cation's site, in several hosts"], "method": "Every value is calculated by DFT, and not measured, in our plane-wave PAW DFT code. Each is under its method's name: the screened hybrid HSE06; DD-r²SCAN, which is r²SCAN with a share of 1/ε∞ = 0.269 of unscreened exact exchange; the middle-range hybrid HISS; or plain r²SCAN, whose gap is too narrow. The cell has 180 sites, on r²SCAN's lattice, with one mean-value k-point and smooth cutoffs centred on 510 eV (HSE06 and HISS) and 540 eV (DD-r²SCAN and r²SCAN). Each charge's start came from a search of many sites, shapes and spins in r²SCAN and HSE06, on an earlier build. HSE06 relaxed those starts. To find two states that a downhill path joins, one charge's structure is then given the other charge and relaxed. Each method relaxed both states at those spins, and followed each along the line through the minima, with closed shells kept unpolarised. Lower electronic states were searched for at both minima's structures, and not at the other points. The points take a looser SCF tolerance than the default, which moved a test's energy by under 0.2 meV. Where the carrier leaves its orbital on the defect, the difference of the two curves is extended as a straight line. Levels have Kumagai and Oba's correction (Phys. Rev. B 89, 195205), and count from that method's own band edges. The ions beyond the cell are added, as a second vibration that a point charge displaces, to the relaxation energies, Huang–Rhys factors, light, barriers and cross-sections. Cross-sections follow Alkauskas, Yan and Van de Walle (Phys. Rev. B 90, 075202), on each method's anharmonic curves. All take HSE06's electron–phonon coupling with the bands within 26 meV of the edge, uncorrected for the cell's charge, and a point charge's Sommerfeld factor at HSE06's harmonic mean mass. That analysis is by our own code. There is no spin–orbit coupling, dispersion term, vibrational entropy or narrowing of the gap by vibrations.", "lab_check": {"result": "This kind missed most of the marks that were set before it was compared with measurements. Only its levels passed. The figures are HSE06's, mostly for Si, Ge and GaN, and no gate oxide or silicon nitride was checked.", "levels": "Passed in HSE06 and DD-r²SCAN, and missed in the other two. 55 of 57 were found, and missed by 0.13 eV on average (10% of the gap), and by up to 0.67. DD-r²SCAN's missed by 0.13, HISS's by 0.18 and r²SCAN's by 0.28. Differences within a host missed by 0.14 eV, which is 90% of their mean size, though those over 0.2 eV had the right sign in 93% of pairs. The only three in oxides (Ga₂O₃ and ZnO) were all about 0.4 eV too shallow (34 to 71% of their depth). HSE06's gaps of GaN and AlN are 8% too narrow, and the other hybrids' 5 to 16% too wide. Oxides' gaps may be further off.", "relaxation_energies": "Missed. 20 were too large by 0.17 eV on average (53% of the measured mean), as an offset and not a factor, and the other hybrids' were larger still. In GaN about 0.07 eV of that comes from how the measured ones are defined. Changes within a host were good to 28%, and those over 0.1 eV had the right sign in 96% of pairs. Ten phonon energies were 37% too low, largely as they leave out the ions beyond the cell.", "light": "Missed. All 16 energies were too low, by 0.45 eV on average (17%; DD-r²SCAN's missed by 12% and HISS's by 11%) and by up to 1.3 in ZnO, though changes over 0.2 eV within a host all had the right sign. Ten widths in GaN were within 11% on average, but their order was unreliable.", "cross_sections": "Missed badly. 30 of 44 got a value. The 16 that release under three times their relaxation energy were off by a median factor of 10, and by up to 10⁵. The other 14 were off by a median factor of about 6,000, and by up to 10¹⁰ or more, nearly all too low, as were all 7 at attractive centres.", "barriers": "Missed. The cross-sections' own had a value for only 11, which missed by 0.02 eV on average, or as much as their size. Of the 16 classical barriers on the curves, 8 were under 0.1 eV, and the rest were 0.12 to 2.3 eV. So a high barrier or a small cross-section here doesn't show that the real capture is slow."}, "known_error": "A random sample, of 69 levels of 25 defects, was repeated in HSE06 in a cell about twice as large, at one k-point. In gaps over 2 eV the levels moved by 0.3% of the gap on average, the relaxation energies by 1.5% of their mean and the barriers by 5% of theirs. In narrower gaps those were 1.3%, 7% and 27%, the last mostly in a few cases. Cross-sections typically moved under twofold, but at worst by over 10⁵ (in Ge). By the later, fuller set of those repeats, about one in nine distances between the minima, and one in seven Huang–Rhys factors, moved by 10% or more. Searching 26 crossings in all coordinates changed their barriers by about 20% of their mean, and lowered 5 by over 0.1 eV. In a small cell, VASP's HSE06 repeated 172 sums of the two relaxation energies to 0.3% of their mean in the wider gaps, and to 0.5% in the narrower. In one more it ended in another electronic state, and was 55% higher. A barrier that rests on an extended curve is rough. Searching 61 defects again, with three times the random moves, found a lower state at 7 of their 183 stable charges (4%).", "definitions": "Q is the mass-weighted distance along the straight line from the higher charge's minimum (x = 0) to the lower's (x = 1). A charge's relaxation energy is its energy at the other's structure above its own minimum. Its phonon energy is from the cell's curvature along Q about that minimum, and its Huang–Rhys factor counts the phonons in its relaxation. A barrier on the curves is the least classical energy at which the two states meet, with the carrier at its band's edge. Tunnelling or a crossing off the line can make a real activation energy far lower, and a repulsive centre's field adds to it. Marcus's is (released − λ)²/4λ, for the mean relaxation energy λ, where the two are within twofold. A capture is inverted if it releases more than the final charge's relaxation energy. Light's energies are vertical ones, between the level and that band's edge. They're given where they lie in the gap and both charges keep the carrier on the defect, and don't show that it glows. A width is at half height, for a Gaussian. It takes one vibration along the line for all those in the cell, and so is narrower than they would give wherever soft and stiff ones both take part. A cross-section is for direct capture by many phonons alone, into one final structure, and is the coefficient over √(3kT/m), with the density-of-states mass. It leaves out capture through excited or hydrogen-like states, other vibrations, Auger capture and light, so a real one can be far larger. The carrier is taken to be in its band, though many oxides trap holes by themselves. A host's atom between the sites, with an empty site beside it, has sometimes just swung aside by about 1 Å, with its bonds whole. A small v is a vacancy.", "notes_with_values_in_HSE06_unless_they_name_another_method": ["Some of these results are doubtful; see the notes after them."], "band_gap_eV": {"HSE06": 7.24, "DD-r²SCAN": 8.59, "HISS": 8.21, "r²SCAN": 5.99}, "level_above_valence_band_eV": {"HSE06": 0.39, "DD-r²SCAN": 1.16, "HISS": 0.93, "r²SCAN": -0.31}, "distance_between_the_minima_u½Å": {"HSE06": 2.57, "DD-r²SCAN": 2.81, "HISS": 2.83, "r²SCAN": 1.93}, "longest_move_of_an_atom_Å": {"HSE06": 0.16, "DD-r²SCAN": 0.15, "HISS": 0.15, "r²SCAN": 0.12}, "part_of_each_relaxation_energy_from_ions_beyond_the_cell_eV": 0.31, "states": [{"charge": 2, "net_spin_μB": 2, "structure_in_HSE06": "One Si lies 0.74 Å from an 8-fold site of Hf, with 5 O at 1.69 to 1.91 Å and 1 Si at 2.52 Å.", "relaxation_is_a_rough_one_from_an_extended_curve_in": "r²SCAN", "relaxation_energy_eV": {"HSE06": 0.83, "DD-r²SCAN": 1.11, "HISS": 1.21, "r²SCAN": 0.44}, "phonon_energy_meV": {"HSE06": 30, "DD-r²SCAN": 32, "HISS": 33, "r²SCAN": 15}, "Huang_Rhys_factor": {"HSE06": 21.0, "DD-r²SCAN": 28.0, "HISS": 31.0, "r²SCAN": 12.0}}, {"charge": 1, "net_spin_μB": 1, "structure_in_HSE06": "One Si lies 0.73 Å from an 8-fold site of Hf, with 5 O at 1.70 to 1.95 Å and 1 Si at 2.53 Å.", "relaxation_energy_eV": {"HSE06": 1.11, "DD-r²SCAN": 1.43, "HISS": 1.52, "r²SCAN": 0.49}, "phonon_energy_meV": {"HSE06": 36, "DD-r²SCAN": 37, "HISS": 38, "r²SCAN": 22}, "Huang_Rhys_factor": {"HSE06": 26.0, "DD-r²SCAN": 34.0, "HISS": 35.0, "r²SCAN": 12.0}}], "electron_capture": {"reaction": "Si_Hf(+2) + e⁻ → Si_Hf(+1)", "centre": "attractive", "energy_released_eV": {"HSE06": 6.85, "DD-r²SCAN": 7.43, "HISS": 7.28, "r²SCAN": 6.3}, "barrier_rests_on_an_extended_curve_in": "HSE06, DD-r²SCAN, HISS and r²SCAN", "barrier_on_the_curves_eV": {"HSE06": "over 2.5", "DD-r²SCAN": "over 2.5", "HISS": "over 2.5", "r²SCAN": "over 2.5"}, "Marcus's_barrier_eV": {"HSE06": "over 2.5", "DD-r²SCAN": "over 2.5", "HISS": "over 2.5", "r²SCAN": "over 2.5"}, "emitted_light_eV": {"HSE06": 5.74, "DD-r²SCAN": 6.0, "HISS": 5.76, "r²SCAN": 5.81}, "its_width_at_0_K_eV": {"HSE06": 0.5, "DD-r²SCAN": 0.57, "HISS": 0.61, "r²SCAN": 0.43}, "absorbed_light_that_frees_the_carrier_eV": {"DD-r²SCAN": 8.54}, "doubts_on_the_cross_section": "In HSE06 the capture releases over three times its relaxation energy, where one vibration gives far too little, and other routes usually take over. An attractive centre often captures much faster through its hydrogen-like states.", "direct_multiphonon_cross_section_at_300_K_cm²": {"HSE06": "under 1e-24", "DD-r²SCAN": "under 1e-24", "HISS": "under 1e-24", "r²SCAN": "under 1e-24"}, "in_HSE06": {"coupling_eV_per_u½Å": 0.0082, "coupling_taken_at": "Si_Hf(+1)", "Sommerfeld_factor_at_300_K": 45.0}}, "hole_capture": {"reaction": "Si_Hf(+1) + h⁺ → Si_Hf(+2)", "centre": "repulsive", "energy_released_eV": {"HSE06": 0.39, "DD-r²SCAN": 1.16, "HISS": 0.93, "r²SCAN": -0.31}, "barrier_rests_on_an_extended_curve_in": "r²SCAN", "barrier_on_the_curves_eV": {"HSE06": 0.09, "DD-r²SCAN": 0.0, "HISS": 0.03}, "Marcus's_barrier_eV": {"HSE06": 0.09, "DD-r²SCAN": 0.0, "HISS": 0.04, "r²SCAN": 0.32}, "absorbed_light_that_frees_the_carrier_eV": {"HSE06": 1.5, "DD-r²SCAN": 2.59, "HISS": 2.45, "r²SCAN": 0.18}, "direct_multiphonon_cross_section_at_300_K_cm²": {"HSE06": 2.4e-21, "DD-r²SCAN": 4.5e-20, "HISS": 1.8e-20, "r²SCAN": "under 1e-24"}, "its_range_among_the_hybrids_in_decades": 1.3, "in_HSE06": {"coupling_eV_per_u½Å": 0.0025, "coupling_taken_at": "Si_Hf(+2)", "Sommerfeld_factor_at_300_K": 0.00016, "coefficient_at_300_K_cm³_per_s": 1.4e-14, "cross_section_cm²": {"150 K": 9.2e-23, "450 K": 1.2e-20}, "its_activation_energy_near_300_K_eV": 0.11}}, "agreement_between_methods": {"the_level_lies": {"in the gap's lower half": "HSE06, DD-r²SCAN and HISS", "outside the gap": "r²SCAN"}, "the_lower_barrier_on_the_curves_is": {"the hole's": "HSE06, DD-r²SCAN, HISS and r²SCAN"}, "the_electron's_capture_is": {"inverted": "HSE06, DD-r²SCAN, HISS and r²SCAN"}, "the_hole's_capture_is": {"not inverted": "HSE06, HISS and r²SCAN", "inverted": "DD-r²SCAN"}, "range_of_λ_among_the_hybrids_as_percent_of_its_mean": 33}, "atoms_in_HSE06": {"orbital_that_takes_the_carrier": "By Löwdin's projections at x = 0.5 and one k-point, which can make like atoms differ, it has 52% on O8 (mostly p), 14% on O7 (mostly p) and 8% on O11 (mostly p), and 4% on the half of the atoms that is furthest from the defect.", "bonds_and_near_distances_that_change_most_Å_from_+2_to_+1": ["Hf3–O8 2.157 → 1.996", "Hf3–O12 2.053 → 2.152", "Si3–O8 1.667 → 1.589", "Hf3–O9 2.139 → 2.216", "Hf2–O7 2.061 → 1.996", "Hf1–O2 2.449 → 2.396"], "columns": "atom | place at x = 0, in Å from the defect's middle | move to x = 1, in Å | moments at x = 0 and 1, in μB | Bader charges likewise", "nearest_atoms": ["Si1 | 0.00 0.00 0.00 | 0.02 0.00 0.01 | 0.00 0.00 | 3.30 3.30", "O1 | 0.03 0.88 -1.44 | -0.01 -0.01 0.00 | 0.00 0.00 | -1.64 -1.64", "O2 | 0.03 1.46 0.95 | 0.00 0.03 -0.03 | 0.00 0.00 | -1.63 -1.63", "O3 | -1.72 -0.30 0.14 | 0.02 0.00 0.00 | 0.01 0.00 | -1.63 -1.64", "O4 | 1.74 -0.31 0.20 | 0.01 0.01 -0.06 | 0.03 0.00 | -1.62 -1.64", "O5 | 0.02 -1.46 -1.23 | 0.00 -0.02 -0.02 | 0.00 0.00 | -1.61 -1.60", "Si2 | 0.02 -0.42 -2.48 | 0.00 -0.01 0.00 | 0.00 0.00 | 3.31 3.31", "O6 | 0.03 -2.45 1.11 | -0.01 0.01 0.00 | 0.81 0.80 | -0.90 -0.91", "O7 | -1.23 -0.42 2.66 | -0.05 0.00 0.06 | 0.09 0.01 | -1.50 -1.53", "O8 | 1.32 -0.56 2.80 | 0.00 0.14 -0.08 | 0.69 0.01 | -1.00 -1.52", "Hf1 | 0.01 3.01 -0.94 | 0.00 -0.01 0.01 | 0.00 0.00 | 2.84 2.84", "Si3 | -0.07 -0.44 3.71 | 0.09 0.01 -0.07 | 0.02 0.00 | 3.31 3.31", "Hf2 | -3.23 -0.39 2.18 | 0.03 0.00 0.02 | 0.00 0.00 | 2.86 2.85", "Hf3 | 3.37 -0.37 2.16 | -0.13 -0.01 0.03 | 0.00 0.00 | 2.85 2.85", "O9 | 4.29 -0.39 0.23 | -0.01 -0.01 0.01 | 0.00 0.00 | -1.54 -1.55", "O10 | 0.01 -1.65 4.77 | 0.02 0.01 -0.02 | 0.04 0.00 | -1.51 -1.52", "O11 | 3.27 -1.58 4.04 | 0.11 -0.03 0.03 | 0.10 0.00 | -1.48 -1.54", "O12 | 5.39 -0.41 2.53 | -0.02 0.01 -0.01 | 0.00 0.00 | -1.52 -1.54"]}, "curves_in_HSE06": {"columns": "x | Q in u½Å | the cell's energy in eV above its own minimum, of Si_Hf(+2) | of Si_Hf(+1). Brackets mark a point that the curve leaves out, as one charge's electrons are changing their state there or before it, and a dash one that wasn't obtained.", "points": ["-1.83 | -4.72 | 2.594 | –", "-1.35 | -3.48 | 1.400 | –", "-0.89 | -2.30 | 0.607 | –", "-0.46 | -1.19 | 0.158 | (1.358)", "0.00 | 0.00 | 0.000 | 0.806", "0.25 | 0.64 | 0.042 | 0.501", "0.50 | 1.29 | 0.158 | 0.236", "0.75 | 1.93 | 0.326 | 0.061", "1.00 | 2.57 | 0.527 | 0.000", "1.38 | 3.55 | (0.874) | 0.150", "1.76 | 4.52 | – | 0.608", "2.14 | 5.51 | – | 1.406", "2.54 | 6.53 | – | 2.604"]}, "host_crystal": {"primitive_cell_Å": ["3.2906 3.2906 2.9854", "-3.2906 -3.2906 2.9854", "3.2906 -3.2906 -2.9854"], "supercell_matrix": [[3, 1, 1], [-1, 0, 2], [-2, -3, -2]], "nearest_image_Å": 13.7, "means_over_directions_in_r²SCAN": {"optical_permittivity": 3.72, "static_permittivity": 11.6, "mean_longitudinal_optical_phonon_meV": 95}, "masses_of_one_band_and_valley_in_HSE06": {"electron": {"density_of_states": 6.1, "harmonic_mean": 2.6}, "hole": {"density_of_states": 3.6, "harmonic_mean": 2.3}}}, "notes_on_the_results": {"notes_with_values_in_HSE06_unless_they_name_another_method": ["The search for starts, in HSE06 or r²SCAN, met a state well under its own lowest Si_Hf(+2), at this charge or another, in which the host had rearranged further or another defect had formed. That state wasn't taken as a start.", "The search for starts, in HSE06 or r²SCAN, met a state well under its own lowest Si_Hf(+1), at this charge or another, in which the host had rearranged further or another defect had formed. That state wasn't taken as a start.", "In HSE06 and DD-r²SCAN a second electron changes its orbital between the two states, so a real capture probably passes through an excited state.", "In DD-r²SCAN the carrier moves to other atoms on the way to the valence band, and the curves follow it. Its first orbital might give a lower barrier.", "In r²SCAN the level lies outside the gap, so one of the two charges would give up its carrier to a band."]}, "run_times": ["HSE06 relaxation and search for lower electronic states in our DFT code, 3 runs (180 atoms): 44 to 54 s each on one H100.", "HSE06 in our DFT code: both charges' relaxations, the points of both curves, and the searches for lower electronic states (180 atoms): 320 s on one H100.", "HSE06 relaxation of the perfect supercell, and band edges in the primitive cell, in our DFT code (180 atoms): 23 s on one H200.", "HSE06 electron–phonon couplings with the band edges in our DFT code (180 atoms): 352 s on one H100.", "DD-r²SCAN in our DFT code: both charges' relaxations, the points of both curves, and the searches for lower electronic states (180 atoms): 511 s on one H100.", "DD-r²SCAN relaxation of the perfect supercell, and band edges in the primitive cell, in our DFT code (180 atoms): 21 s on one H200.", "HISS in our DFT code: both charges' relaxations, the points of both curves, and the searches for lower electronic states (180 atoms): 523 s on one H100.", "HISS relaxation of the perfect supercell, and band edges in the primitive cell, in our DFT code (180 atoms): 57 s on one H200.", "r²SCAN in our DFT code: both charges' relaxations, the points of both curves, and the searches for lower electronic states (180 atoms): 1,907 s on 32 vCPUs (AMD EPYC 9755).", "r²SCAN relaxation of the perfect supercell, and band edges in the primitive cell, in our DFT code (180 atoms): 29 s on 32 vCPUs (AMD EPYC)."]}